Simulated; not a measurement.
{"formula": "K2PtTeSe", "space_group": "Imm2", "property": "electric field gradients and quadrupole couplings", "method": {"name": "r²SCAN+rVV10", "program": "dft", "known_error": "In our tests on 74 crystals, 83 quadrupole couplings of various elements lay typically 10% from the measured ones, and within 25% four times in five, though small ones can be far off."}, "notes": ["The gradients are for atoms at rest. Vzz is the tensor's principal value of largest size. A coupling is the size of eQVzz/h, for the isotope's tabulated quadrupole moment Q (Stone, IAEA, INDC(NDS)-0833, 2021).", "Spin–orbit coupling is left out, which can move the gradients at and beside Pt and Te. In our tests it moved some heavy elements' by next to nothing, and Bi's in Bi₂Se₃ by over half.", "The remaining notes are on the crystal's structure and ground state.", "Without spin–orbit coupling, a narrow gap in r²SCAN+rVV10 of a compound of Sb, Te, Hg or Tl can be too wide as well as too narrow."], "caution": "Some of these results are doubtful; see the notes after them.", "values": {"sites": {"K": {"Vzz_1e21_V_per_m2": 1.05, "asymmetry": 0.83, "Vzz_axis": "along a", "isotope": "39K", "quadrupole_coupling_size_MHz": 1.53, "highest_NQR_line_MHz": 0.849}, "Pt": {"Vzz_1e21_V_per_m2": null}, "Te": {"Vzz_1e21_V_per_m2": -35.0, "asymmetry": 0.36}, "Se": {"Vzz_1e21_V_per_m2": -21.3, "asymmetry": 0.38}}}, "structure": {"cell": {"a": 3.855, "b": 9.932, "c": 7.599}, "sites": [["K", "4d", 0, 0.2007, 0], ["Pt", "2a", 0, 0, 0.4747], ["Te", "2b", 0, 0.5, 0.2081], ["Se", "2b", 0, 0.5, 0.7613]], "relaxed_in": "r²SCAN+rVV10", "starting_structure": "a calculated one from the Open Quantum Materials Database"}, "ground_state": {"method": "r²SCAN+rVV10", "program": "dft", "energy_above_hull_meV_per_atom": 17, "magnetic_order": "none"}, "notes_on_the_results": {"notes": ["In 10²¹ V/m², Vzz comes out as −8.19 (asymmetry 0.96) at Pt. That isn't given as a value, since it's what is left of large parts that cancel, on which our codes have disagreed.", "Where the asymmetry is near 1, Vzz's sign and axis say little."]}, "run_times": {"this_property": ["r²SCAN+rVV10 single point with electric field gradients (5 atoms, 288 k-points): 26 s on 4 vCPUs (Intel Xeon)."]}}